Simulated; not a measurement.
{"formula": "Ca4IrSn8", "space_group": "Pmm2", "property": "Bader charges", "method": {"name": "r²SCAN, with Bader's analysis of the density", "program": "our DFT code", "known_error": "In our tests on over 100 crystals, our DFT code's and VASP's mean charges of an element differed by 0.01 e in the median, and by about 0.3 e at most, in perchlorates, where our DFT code's match a calculation with all the electrons."}, "notes": ["Sites are numbered by element in the order of the structure's list, and are given only where an element's atoms differ by 0.05 e or more.", "A Bader charge is not an oxidation state: in a salt it's usually smaller, and in an alloy it also counts how the atoms share the space.", "Our own script averages the atoms' charges, and gives any maximum of the density on a bond between two like atoms of a non-metal or metalloid to those atoms.", "Electrons between the atoms, as in an electride, count as an atom's unless the density has a maximum there.", "The values leave out spin–orbit coupling."], "structure": {"cell": {"a": 4.533, "b": 4.69, "c": 16.354}, "sites": [["Ca", "1a", 0, 0, 0], ["Ca", "1b", 0, 0.5, 0.481], ["Ca", "1c", 0.5, 0, 0.1758], ["Ca", "1d", 0.5, 0.5, 0.6952], ["Ir", "1a", 0, 0, 0.7887], ["Sn", "1a", 0, 0, 0.3334], ["Sn", "1a", 0, 0, 0.631], ["Sn", "1b", 0, 0.5, 0.1533], ["Sn", "1b", 0, 0.5, 0.8623], ["Sn", "1c", 0.5, 0, 0.518], ["Sn", "1c", 0.5, 0, 0.8626], ["Sn", "1d", 0.5, 0.5, 0.0159], ["Sn", "1d", 0.5, 0.5, 0.3166]], "relaxed_in": "r²SCAN", "starting_structure": "a calculated one from the Alexandria database"}, "values": {"mean_charges_e": {"Ca": 1.35, "Ir": -1.52, "Sn": -0.49}, "charges_of_unlike_sites_e": {"Ca1": 1.29, "Ca2": 1.36, "Ca3": 1.32, "Ca4": 1.44, "Sn1": -0.44, "Sn2": -0.67, "Sn3": -0.89, "Sn4": 0.05, "Sn5": -0.8, "Sn6": 0.13, "Sn7": -0.81, "Sn8": -0.46}, "mean_basin_volumes_Å3": {"Ca": 15.0, "Ir": 28.1, "Sn": 32.4}}, "ground_state": {"method": "r²SCAN", "program": "our DFT code", "energy_above_hull_meV_per_atom": 115, "magnetic_order": "none"}, "run_times": {"this_property": ["Our DFT code, r²SCAN single point with Bader charges (13 atoms, 256 k-points): 37 s on 16 vCPUs (Intel Xeon)."]}}